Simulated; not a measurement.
{"material": "amorphous Hf₈₇Zr₁₃ oxide", "family": "amorphous high-κ oxides", "design": {"base": "Hf", "second": "Zr", "second_percent": 13, "third": null, "third_percent": 0, "fourth": null, "fourth_percent": 0, "nitrogen": 0}, "nominal_atomic_percent": {"Hf": 29.0, "O": 66.67, "Zr": 4.33}, "method": "One cell of this glass, which learned potentials quenched from the melt and DFT then relaxed. One cell's values scatter about the glass's. Springs kept the hot anions from pairing. So fast a quench leaves more disorder than a real glass has, and the composition may really crystallise or unmix. VASP then calculated the cells in r²SCAN+rVV10 at one k-point, without spin. A cell counts as relaxed if no force is over 0.15 eV/Å. A learned potential proposes how the ions follow a strain or a field, and directions in which it slides are pinned. That can leave one cell's modulus a fifth too high. The moduli are Voigt's averages, an upper bound. Neighbours are counted within 1.32 times the cation's usual distance to its three nearest anions, and their means are over the cations. The mean bond length averages each kind of bond's median. The formation energy is from the elements' crystals and molecules, whose runs had their own cutoff and k-meshes, with no correction. The electrons' responses are plain r²SCAN's. The spectrum is of independent electrons on a finer mesh, with the empty bands raised by HSE06's shift. Tauc's line is fitted where α is 30,000 to 200,000 per cm, and no gap is given where it ends well below the cells' lowest transitions. The index is at 633 nm, from ε∞ in a finite field, with that spectrum's dispersion.", "check_against_measurements": {"summary": "Against measurements on dense films and bulk glasses of oxides and oxynitrides, this method's mean error, and its root-mean-square error in a change, were: density 1% low and 5% (45 cases); Young's modulus 18% low and 21% (29 cases); index 1% high and 3% (34 cases); dielectric constant κ 3% low and 37% (76 cases); Tauc gap 13% low and 23% (31 cases, and 1 with no value). Over amorphous materials of all sorts, they were 1% high and 2% for 50 bond lengths, and 1% high and 13% for 53 coordination numbers. No formation energy or thermal conductivity was compared.", "properties": {"density": {"bar": "met", "least_change_taken_as_resolved": "12%"}, "Young's modulus": {"bar": "missed, with an error in a change of 21% (23% among films), against a bar of 11% and 64% for predicting no change", "least_change_taken_as_resolved": "26%"}, "refractive index": {"bar": "missed, with an error in a change of 4.1% among films, against a bar of 3.5% and 19% for predicting no change", "least_change_taken_as_resolved": "7%"}, "dielectric constant κ": {"bar": "missed, with an error in a change of 37% (45% among films), against a bar of 15% and 90% for predicting no change", "least_change_taken_as_resolved": "57%"}, "Tauc gap": {"bar": "missed, with an error in a change of 23%, against a bar of 9% and 39% for predicting no change", "least_change_taken_as_resolved": "26%"}, "mean bond length": {"bar": "missed, with an error in a change of 2.7% among films, against a bar of 2% and 22% for predicting no change", "least_change_taken_as_resolved": "4%"}, "mean coordination number": {"bar": "missed, with an error in a change of 13% (15% among films), against a bar of 10% and 69% for predicting no change", "least_change_taken_as_resolved": "17%"}}}, "atoms_in_the_cell": {"Hf": 29, "O": 66, "Zr": 4}, "density_g_per_cm3": 9.198, "youngs_modulus_gpa": 168.816, "mean_coordination": 6.636, "mean_bond_length_angstrom": 2.124, "formation_energy_ev_per_atom": -3.724, "static_dielectric_constant": 20.764, "refractive_index": 2.131, "tauc_gap_ev": 5.058, "bulk_modulus_gpa": 140.263, "shear_modulus_gpa": 64.959, "electronic_dielectric_constant": 4.405, "hse06_gap_between_levels_at_gamma_ev": 5.144, "failures": [], "structure_from_the_learned_potential": {"cubic_cell_side_angstrom": 10.616, "positions_angstrom": {"Hf": [[6.095, 10.18, 0.774], [10.5, 1.072, 7.391], [1.227, 9.071, 4.993], [7.888, 2.803, 2.198], [5.212, 7.075, 9.58], [4.026, 6.289, 1.944], [5.574, 9.285, 6.86], [0.479, 6.772, 7.939], [5.112, 2.626, 0.258], [9.743, 3.509, 9.893], [1.065, 8.22, 1.774], [3.673, 6.539, 6.64], [8.023, 3.513, 5.239], [10.572, 1.311, 4.18], [7.67, 5.702, 0.749], [8.603, 8.892, 2.841], [4.181, 8.661, 4.065], [3.351, 1.043, 6.564], [9.727, 0.202, 10.596], [3.326, 3.627, 3.651], [2.173, 2.212, 9.56], [5.079, 3.68, 7.081], [2.926, 9.491, 9.302], [2.468, 0.673, 1.787], [8.167, 8.774, 8.716], [6.966, 1.688, 8.266], [9.751, 6.625, 4.998], [5.414, 1.013, 3.63], [1.591, 3.918, 6.494]], "O": [[2.848, 7.768, 2.73], [10.359, 5.613, 3.509], [5.352, 5.629, 7.961], [6.839, 9.723, 2.541], [3.511, 4.614, 5.896], [8.041, 7.659, 4.405], [1.89, 0.478, 8.217], [0.871, 6.437, 1.017], [10.577, 8.162, 3.615], [9.098, 7.105, 8.002], [1.427, 10.241, 3.239], [4.739, 5.014, 3.344], [5.668, 3.172, 8.993], [8.287, 7.228, 1.745], [6.03, 4.462, 5.459], [2.664, 7.512, 5.26], [4.904, 8.958, 10.29], [7.59, 4.711, 3.329], [0.955, 0.984, 0.122], [6.613, 3.801, 0.998], [1.31, 2.146, 2.745], [4.01, 7.984, 8.047], [7.843, 9.709, 10.482], [8.172, 4.711, 9.491], [7.425, 3.545, 7.257], [8.993, 1.791, 8.811], [1.484, 8.204, 8.871], [5.646, 6.099, 0.736], [9.241, 0.222, 3.32], [9.376, 2.092, 5.963], [3.188, 2.819, 7.683], [9.536, 3.011, 3.557], [8.17, 5.584, 5.839], [9.836, 10.021, 8.67], [2.288, 5.629, 7.966], [2.529, 4.791, 2.043], [6.259, 1.427, 1.756], [3.985, 1.991, 4.76], [0.592, 2.902, 8.301], [3.568, 1.008, 10.521], [1.53, 4.008, 4.45], [1.422, 1.882, 5.99], [8.986, 1.904, 0.728], [5.555, 10.068, 4.973], [0.207, 7.844, 6.213], [7.285, 7.033, 9.783], [6.188, 1.039, 9.98], [0.027, 10.444, 5.763], [10.048, 9.298, 1.217], [9.258, 4.34, 1.21], [3.953, 2.261, 2.211], [0.107, 5.271, 6.424], [5.198, 7.516, 5.593], [0.098, 5.342, 9.341], [0.948, 3.515, 0.274], [3.014, 9.977, 5.448], [5.522, 1.725, 6.766], [5.391, 7.43, 3.036], [7.01, 2.202, 4.071], [3.404, 3.707, 10.243], [6.665, 7.819, 7.672], [4.206, 10.256, 2.589], [4.286, 10.412, 7.901], [7.206, 10.282, 7.643], [2.247, 9.444, 0.653], [3.424, 6.643, 10.546]], "Zr": [[1.925, 5.297, 10.311], [6.486, 6.081, 4.247], [7.544, 5.706, 7.859], [0.435, 4.179, 2.441]]}}, "structure_relaxed_by_dft": {"cubic_cell_side_angstrom": 10.6, "positions_angstrom": {"Hf": [[6.079, 10.168, 0.783], [10.485, 1.051, 7.38], [1.219, 9.059, 4.983], [7.886, 2.789, 2.195], [5.201, 7.053, 9.568], [4.015, 6.276, 1.942], [5.562, 9.259, 6.85], [0.475, 6.766, 7.928], [5.114, 2.63, 0.255], [9.726, 3.505, 9.875], [1.062, 8.211, 1.774], [3.671, 6.523, 6.626], [8.028, 3.513, 5.225], [10.572, 1.329, 4.175], [7.659, 5.684, 0.749], [8.582, 8.887, 2.84], [4.175, 8.652, 4.045], [3.345, 1.032, 6.548], [9.708, 0.201, 10.577], [3.315, 3.618, 3.648], [2.169, 2.211, 9.541], [5.064, 3.666, 7.058], [2.936, 9.481, 9.298], [2.473, 0.676, 1.785], [8.14, 8.752, 8.718], [6.954, 1.676, 8.25], [9.737, 6.634, 4.998], [5.426, 1.01, 3.626], [1.582, 3.908, 6.488]], "O": [[2.834, 7.751, 2.735], [10.321, 5.611, 3.506], [5.332, 5.613, 7.952], [6.817, 9.739, 2.572], [3.502, 4.602, 5.872], [8.025, 7.665, 4.412], [1.887, 0.474, 8.206], [0.865, 6.409, 1.041], [10.557, 8.149, 3.607], [9.077, 7.086, 8.003], [1.438, 10.217, 3.227], [4.727, 5.014, 3.35], [5.655, 3.153, 8.964], [8.251, 7.228, 1.751], [6.031, 4.465, 5.451], [2.645, 7.495, 5.264], [4.906, 8.942, 10.266], [7.566, 4.709, 3.289], [0.953, 0.973, 0.117], [6.62, 3.784, 0.978], [1.332, 2.154, 2.74], [4.011, 7.975, 8.027], [7.829, 9.688, 10.49], [8.15, 4.698, 9.468], [7.413, 3.523, 7.235], [8.982, 1.773, 8.806], [1.489, 8.184, 8.876], [5.635, 6.065, 0.735], [9.241, 0.242, 3.296], [9.384, 2.098, 5.951], [3.177, 2.816, 7.664], [9.524, 3.019, 3.552], [8.168, 5.57, 5.821], [9.813, 9.991, 8.658], [2.279, 5.621, 7.942], [2.532, 4.776, 2.037], [6.256, 1.428, 1.751], [3.975, 1.986, 4.752], [0.589, 2.891, 8.278], [3.568, 1.008, 10.502], [1.512, 3.996, 4.447], [1.427, 1.866, 5.979], [8.976, 1.907, 0.72], [5.54, 10.06, 4.977], [0.192, 7.857, 6.22], [7.268, 7.027, 9.779], [6.19, 1.039, 9.973], [0.023, 10.434, 5.747], [10.03, 9.279, 1.217], [9.247, 4.335, 1.201], [3.963, 2.262, 2.208], [0.106, 5.276, 6.415], [5.184, 7.504, 5.574], [0.092, 5.335, 9.334], [0.953, 3.5, 0.26], [3.009, 9.956, 5.435], [5.505, 1.714, 6.75], [5.38, 7.427, 3.012], [7.002, 2.207, 4.071], [3.402, 3.707, 10.229], [6.652, 7.786, 7.661], [4.205, 10.244, 2.579], [4.285, 10.4, 7.896], [7.181, 10.257, 7.643], [2.253, 9.431, 0.66], [3.415, 6.65, 10.532]], "Zr": [[1.926, 5.293, 10.297], [6.476, 6.078, 4.225], [7.526, 5.694, 7.832], [0.439, 4.199, 2.435]]}}, "run_times": ["melt and quench on the learned potential PET-MAD-S 1.6 (with VASP's single points, to correct its pressure), 6 runs (99 to 102 atoms): 4,209 to 8,141 s each on 4 vCPUs (AMD EPYC, Intel Xeon).", "r²SCAN+rVV10 relaxation in VASP, 6 runs (99 to 102 atoms): 254 to 940 s each on 16 vCPUs (AMD EPYC, Intel Xeon).", "r²SCAN response to a field in VASP, 4 runs (99 to 102 atoms): 921 to 1,186 s each on 16 vCPUs (AMD EPYC, Intel Xeon).", "r²SCAN+rVV10 force constants in VASP, 4 runs (99 to 102 atoms): 488 to 1,059 s each on 16 vCPUs (AMD EPYC, Intel Xeon).", "r²SCAN+rVV10 elastic constants in VASP, 6 runs (99 to 102 atoms): 824 to 1,616 s each on 16 vCPUs (AMD EPYC, Intel Xeon).", "HSE06 levels in VASP, 4 runs (99 to 102 atoms): 226 to 343 s each on 16 vCPUs (AMD EPYC).", "r²SCAN optical spectrum in VASP, 4 runs (99 to 102 atoms): 617 to 1,105 s each on 16 vCPUs (AMD EPYC, Intel Xeon)."]}